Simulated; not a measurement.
{"formula": "Cs2CuBr7", "space_group": "I4/mmm", "property": "band gap under pressure", "method": {"name": "r²SCAN+rVV10, from cells of slightly less and more volume with the shape and atoms relaxed, at 0 K", "program": "dft", "known_error": "In our tests of r²SCAN on nine mostly stiff crystals without moments, the gap's dE/d ln V was on average 1.0 eV from the measured one and its dE/dP 7 meV per GPa, though a soft crystal's error per GPa can be many times that."}, "notes": ["The remaining notes are on the crystal's structure and ground state.", "r²SCAN+rVV10 puts Cu's and Ag's filled d levels too high, so such a compound's gap is typically 1 to 2 eV too narrow, and can close."], "caution": "Some of these results are doubtful; see the notes after them.", "structure": {"cell": {"a": 7.82, "c": 11.05}, "sites": [["Cs", "4d", 0, 0.5, 0.25], ["Cu", "2a", 0, 0, 0], ["Br", "2b", 0, 0, 0.5], ["Br", "4e", 0, 0, 0.2697], ["Br", "8h", 0.2118, 0.2118, 0]], "relaxed_in": "r²SCAN+rVV10", "starting_structure": "a calculated one from the Alexandria database"}, "values": {"gap_slope_with_pressure_meV_per_GPa": -51.5, "gap_slope_with_log_volume_eV": 0.86, "least_direct_gap_slope_with_log_volume_eV": 1.37, "hydrostatic_bulk_modulus_GPa": 16.7}, "ground_state": {"method": "r²SCAN+rVV10", "program": "dft", "energy_above_hull_meV_per_atom": 11, "band_gap_eV": 0.59, "magnetic_order": "none"}, "notes_on_the_results": {"notes": ["With 2% less and more volume (steps of 0.02 in ln V), and the shape and atoms relaxed, the pressure changes by +0.35 and −0.32 GPa, which is a bulk modulus of 16.7 GPa. Each 1% of volume changes a by 0.31% and c by 0.39%.", "The r²SCAN+rVV10 gap changes by −20 meV when squeezed and by +14 meV when stretched, so dE/d ln V is 0.86 eV and dE/dP is −51.5 meV per GPa.", "The least direct gap changes by −29 meV when squeezed and by +26 meV when stretched, so its dE/d ln V is 1.37 eV and its dE/dP is −82.1 meV per GPa.", "A slope of under 1 eV in the volume is within the method's error, so even its sign is unsure."]}, "run_times": {"this_property": ["r²SCAN+rVV10 relaxation in a fixed cell, 5 runs (10 atoms, 5×5×5 k-mesh): from 4 s (2 steps) to 20 s (3 steps) on 16 vCPUs, summing to 61 s.", "r²SCAN+rVV10 single point with band energies, 2 runs (10 atoms, 75 k-points, bands at 35 k-points): 23 to 24 s each on 4 vCPUs (Intel Xeon).", "r²SCAN+rVV10 single point with band energies (10 atoms, 75 k-points, bands at 35 k-points): 8 s on 16 vCPUs (Intel Xeon).", "Together these used 22 vCPU-minutes."]}}